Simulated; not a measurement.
{"formula": "BaSc2(P2O7)2", "space_group": "P-1", "property": "large polarons", "method": {"name": "r²SCAN, by Fröhlich's model and Feynman's solution of it, from the band masses, the Born charges and the vibrations at Γ", "program": "dft", "known_error": "In our tests on six simple semiconductors and halides, the electrons' coupling lay within 20% of the value that follows from measurements in five (listed by Devreese, arXiv:cond-mat/0004497) and was half of it in CuCl (whose measured phonon we took from memory), and holes, edges of d or f bands and compounds of Pb, Bi or Po weren't tested."}, "notes": ["Masses are in electron masses, at the polar phonons' energy from each band edge, and α is the Fröhlich coupling. The model leaves out short-range forces, which can trap a carrier whatever its α.", "Here k is in the reciprocal vectors of the cell that is given.", "The remaining notes are on the crystal's structure and ground state.", "The gap in r²SCAN is typically 20 to 30% too narrow, by our tests."], "caution": "Some of these results are doubtful; see the notes after them.", "structure": {"cell": {"a": 6.342, "b": 6.43, "c": 8.033, "alpha": 95.86, "beta": 100.59, "gamma": 107.18}, "sites": [["Ba", "1a", 0, 0, 0], ["Sc", "2i", 0.3784, 0.696, 0.228], ["P", "2i", 0.1865, 0.4704, 0.81], ["P", "2i", 0.4735, 0.2475, 0.3323], ["O", "2i", 0.0573, 0.6689, 0.2636], ["O", "2i", 0.2163, 0.6459, 0.9626], ["O", "2i", 0.2729, 0.5994, 0.6624], ["O", "2i", 0.3096, 0.3568, 0.2438], ["O", "2i", 0.3259, 0.3168, 0.8509], ["O", "2i", 0.4288, 0.0275, 0.2185], ["O", "2i", 0.4663, 0.2313, 0.5162]], "relaxed_in": "r²SCAN", "starting_structure": "a guess, made by putting other elements into another crystal's structure, and relaxing or resizing it with learned potentials"}, "values": {"electron_frohlich_coupling": 11.2, "electron_polaron_binding_meV": null, "electron_polaron_mass_m_e": null, "hole_frohlich_coupling": 11.8, "hole_polaron_binding_meV": null, "hole_polaron_mass_m_e": null, "mean_longitudinal_polar_phonon_meV": 56}, "ground_state": {"method": "r²SCAN", "program": "dft", "energy_above_hull_meV_per_atom": 0, "magnetic_order": "none"}, "notes_on_the_results": {"notes": ["ε∞ is 2.68 and ε₀ is 8.28, and 1/ε∞ − 1/ε₀, as a mean over directions, is 0.251. The longitudinal polar modes that screen most lie between 12 and 152 meV. One mean stands for them only roughly.", "Electrons, at a point near k = (0.24, −0.56, 0.21): the conductivity mass is 5.5, and α uses ⟨√m⟩² = 6.8. Summed over the polar modes, α is 11.20, and with a mean phonon of 56 meV the length √(ħ/2mω) is 3.2 Å. The polaron is bound by 912 meV, and its mass is 2200. With the band's anisotropy, the coupling is taken to add to the polaron's mass as α = 12.96 would in a round band. By direction and band, the masses run from about 3.2 to 14 or more, so one mass stands for them only roughly. The polaron's binding and mass count as no value, since so strongly coupled a carrier may well trap itself and hop, which a large polaron's model doesn't describe.", "Holes, at a point near k = (−0.12, 0.1, 0.36): the conductivity mass is 6.7, and α uses ⟨√m⟩² = 7.7. Summed over the polar modes, α is 11.80, and with a mean phonon of 57 meV the length √(ħ/2mω) is 3.0 Å. The polaron is bound by 1000 meV, and its mass is 2400. The polaron's binding and mass count as no value, since so strongly coupled a carrier may well trap itself and hop, which a large polaron's model doesn't describe."]}, "run_times": {"this_property": ["r²SCAN DFPT Γ-point phonons, permittivity and Born charges with their ground state (21 atoms, 36 k-points): 8.6 min on 16 vCPUs (Intel Xeon).", "r²SCAN single point with band energies, 3 runs (21 atoms, 36 k-points): from 7 s (bands at 15 k-points) to 87 s (bands at 393 k-points) on 16 vCPUs (Intel Xeon), summing to 2.3 min.", "r²SCAN single point with band energies, 3 runs (21 atoms, 36 k-points, bands at 1 k-point): 16 to 18 s each on 4 vCPUs (Intel Xeon), summing to 51 s.", "Together these used 3.0 vCPU-hours."]}}